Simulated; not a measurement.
{"formula": "FeNb4Se8", "space_group": "P6_3/mmc", "property": "orbital make-up of the electronic states", "method": {"name": "r²SCAN, with Löwdin's projections of the states", "program": "our DFT code", "known_error": "In our tests on 61 crystals, our DFT code and VASP agreed within 0.05 eV on a centre and 1 point on a share nine times in ten, but another choice of orbitals often changes a share by 10 to 60% of itself, and typically moves a centre by 0.1 eV, or by 0.3 for an early metal's d and 0.7 for a metal's p."}, "notes": ["Our DFT code projects the states on free atoms' orbitals, made orthogonal by Löwdin's method, and our own script averages over energy, so counts and shares are approximate.", "A shell's centre is the mean energy of the middle 80% of its filled states, over all its element's atoms, and its marks are the means around their 10% and 90% points. Its count includes its share of the bonds, so a formally empty shell has one too.", "Energies are from the Fermi level, and states are counted down to −12 eV, or −17 for Nb 4d and Se 4p. A shell may have gaps between its marks, so its centre is a mean and needn't be a level. Weight in a distant band can pull a mark far out, and the centre too.", "Densities of states are of both spins, and are converged to about 5%, except beside narrow peaks and in dips. Those at the Fermi level are averaged over about 0.1 eV, so beside a steep edge they take in its tail.", "The rest of the states lies in shells that aren't named, such as most elements' outer s, or in no orbital, as between the atoms. Most metals' empty p shells aren't projected on, so their neighbours' counts and shares take in part of that weight.", "These states are calculated without spin–orbit coupling, which would split Se 4p.", "The remaining notes are on the crystal's structure and ground state.", "Without a U, r²SCAN can turn an insulating sulfide or selenide with moments into a metal, as r²SCAN did GaV₄S₈ in our tests, though most such metals had no gap in HSE06 either.", "r²SCAN can give a metal moments that are too large, or that the real one lacks, and can choose the wrong order."], "caution": "The crystal's structure or ground state is in some doubt; see the notes after the results.", "values": {"filled_shells": {"Fe 3d": {"electrons_per_atom": 6.4, "centre_eV": -3.07, "lower_mark_eV": -5.1, "upper_mark_eV": -0.4}, "Nb 4d": {"electrons_per_atom": 4.2, "centre_eV": -2.67, "lower_mark_eV": null, "upper_mark_eV": -0.3}, "Se 4p": {"electrons_per_atom": 4.4, "centre_eV": -3.4, "lower_mark_eV": -5.4, "upper_mark_eV": -1.5}}, "states_at_the_fermi_level_per_eV_per_atom": 0.41, "mean_states_per_eV_per_atom_in_ranges_from_the_fermi_level": {"−1.5 to 0 eV": 0.5, "−0.3 to 0 eV": 0.58, "0 to 0.3 eV": 0.27, "0 to 1.5 eV": 0.25}, "shares_at_the_fermi_level_percent": {"Nb 4d": 60, "Se 4p": 20, "Fe 3d": 15, "the rest": 5}, "states_at_the_fermi_level_per_eV_per_atom_of_its_element": {"Fe 3d": 0.8, "Nb 4d": 0.8, "Se 4p": 0.13}}, "structure": {"cell": {"a": 6.978, "c": 12.857}, "sites": [["Fe", "2a", 0, 0, 0], ["Nb", "2b", 0, 0, 0.25], ["Nb", "6h", 0.4914, 0.9828, 0.25], ["Se", "4f", "1/3", "2/3", 0.1161], ["Se", "12k", 0.168, 0.336, 0.6223]], "relaxed_in": "r²SCAN", "starting_structure": "a calculated one from the Materials Project"}, "ground_state": {"method": "r²SCAN", "program": "our DFT code", "energy_above_hull_meV_per_atom": 0, "magnetic_order": "ferromagnetic"}, "notes_on_the_results": {"notes": ["Part of Nb 4d lies far down, among the s bands, which pull its lower mark down to −8.0 eV, so that isn't given as a value.", "Within 1.5 eV of the Fermi level the density of states, per eV and atom and averaged over about 0.1 eV, is highest (0.95) at −0.35 eV. It stays above half of that from −0.78 to −0.08 eV. Within 1.5 eV of the Fermi level it is lowest (0.14) at +0.30 eV.", "The remaining notes are on the crystal's structure and ground state.", "A distortion to a lower symmetry shifts atoms by up to 0.02 Å, which is averaged out in the structure that is given."]}, "run_times": {"this_property": ["Our DFT code, r²SCAN single point with density of states, 2 runs (26 atoms, 605-point k-mesh for the density of states, spin-polarised): 9.3 min (108 k-points) and 18 min (405 k-points) on 32 vCPUs (Intel Xeon).", "Our DFT code, r²SCAN single point with density of states, with its SCF unconverged (26 atoms, 405 k-points, 605-point k-mesh for the density of states, spin-polarised): 19 min on 16 vCPUs (Intel Xeon).", "Together these used 20 vCPU-hours."]}}